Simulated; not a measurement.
{"formula": "HoCu3Fe4O12", "space_group": "Im-3", "property": "magnetic ground state among collinear orders", "method": {"name": "r²SCAN+U (U = 3 eV on Cu and 2.5 eV on Fe)", "program": "our DFT code", "known_error": "On oxides and halides with a U in our tests, it told rightly whether a magnet has a net moment or is an antiferromagnet in 158 of 184, missed measured ordered moments by 0.3 μB on average, and gave an order to 10 of 11 that really have none. Its competing phases and elements may have used one too. Put on one zero, their energies agreed within 0.13 meV per atom in nine of ten, but about one magnetic run in fifty ended in another state."}, "notes": ["The moments are spins alone, and a site's is that within a sphere whose radius is about 0.4 of its atom's shortest bond.", "The measured crystal that matches it was made under high pressure, and may be only metastable at normal pressure.", "Ho is calculated as trivalent, with its 4f electrons held in the core, so their moment and levels are left out. Its PAW file is pslibrary's, regenerated with an added f projector that was set by agreement with VASP.", "In our tests on oxides, the gap in r²SCAN with a U missed measured ones by 0.5 eV on average, and was about as often too wide as too narrow."], "caution": "Some of these results are doubtful; see the notes after them.", "values": {"magnetic_order_without_4f_moments": "antiferromagnetic", "kind_of_order_is_decided_in_this_method": true, "net_moment_without_4f_moments_μB_per_formula_unit": 0.0, "site_moments_without_4f_moments_μB": {"Fe": [3.89, -3.89]}, "list_of_orders": [{"order": "the ground state's order (spins opposed in all of the Fe–Fe pairs at 3.69 Å and none at 5.21 Å)", "energy_meV_per_magnetic_atom": -200}, {"order": "spins opposed in 2/3 of the Fe–Fe pairs at 3.69 Å and 2/3 at 5.21 Å", "energy_meV_per_magnetic_atom": -141}, {"order": "spins opposed in half of the Fe–Fe pairs at 3.69 Å and half at 5.21 Å", "energy_meV_per_magnetic_atom": -107}, {"order": "spins opposed in 1/3 of the Fe–Fe pairs at 3.69 Å and half at 5.21 Å", "energy_meV_per_magnetic_atom": -74}, {"order": "parallel spins", "energy_meV_per_magnetic_atom": 0}]}, "structure": {"cell": {"a": 7.359}, "sites": [["Ho", "2a", 0, 0, 0], ["Cu", "6b", 0, 0.5, 0.5], ["Fe", "8c", 0.25, 0.25, 0.25], ["O", "24g", 0, 0.1649, 0.307]], "relaxed_in": "r²SCAN+U (U = 3 eV on Cu and 2.5 eV on Fe)", "starting_structure": "a measured one from the Crystallography Open Database"}, "ground_state": {"method": "r²SCAN+U", "program": "our DFT code", "energy_above_hull_meV_per_atom": 51}, "notes_on_the_results": {"notes": ["By their coarse meshes of k-points, the list's energies can be several meV off.", "Spins are opposed in all of the Fe–Fe pairs at 3.68 Å and in none at 5.20 Å. The spins form alternating (111) layers, 2.1 Å apart.", "This is the lowest state found from 15 collinear starts. The list's distances and energies, per Fe, are from rougher runs with fewer k-points, on the structure to which parallel spins first relaxed. With the two compared states relaxed and with the full k-points, this state lies 42 meV per Fe below the state whose large Fe spins are parallel. The list leaves out further states, from −74 up. In the list, the states at −107 and 0 are metals.", "The list's differences are far larger than the final runs', so its states probably have other fillings of the orbitals, and those differences aren't couplings of the spins.", "The electrons with a U may settle in several states, and this is the lowest that a search found in this cell."]}}